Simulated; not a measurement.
{"material": "amorphous Ti₅₁W₂₂Si₁₅Nb₁₂ oxide", "nominal_atomic_percent": {"Nb": 3.66, "O": 69.51, "Si": 4.57, "Ti": 15.55, "W": 6.71}, "how_its_cells_were_made": "The learned potential PET-MAD-S 1.6 cooled 6 melts of about 100 atoms (starting temperature 3100 to 3500 K) at 68 to 76 K/ps, with its pressure corrected to DFT's, to 45% of their starting temperature, and then to 300 K in a few ps. VASP, in r²SCAN+rVV10 without spin, then relaxed each glass's atoms and volume at 0 K. Springs kept the hot anions from pairing. So fast a quench leaves more disorder than a real glass has, and the composition may really crystallise or unmix.", "cell": "Number 4 of 6. One cell's values scatter about the glass's.", "atoms_in_the_cell": {"Nb": 2, "O": 68, "Si": 5, "Ti": 16, "W": 7}, "structure": {"method": "A learned potential's quench, last relaxed in r²SCAN+rVV10 by our DFT code.", "cubic_cell_side_angstrom": 10.95, "positions_angstrom": {"Nb": [[2.99, 4.72, 2.15], [3.04, 1.64, 0.37]], "O": [[1.95, 6.16, 2.86], [7.47, 2.52, 3.94], [8.85, 2.71, 6.93], [0.49, 8.09, 1.72], [10.72, 3.25, 10.26], [8.23, 3.49, 9.43], [4.88, 1.66, 4.4], [0.88, 2.63, 7.8], [10.83, 10.28, 0.07], [3.67, 7.96, 4.8], [10.83, 5.86, 10.1], [3.92, 8.09, 10.68], [8.81, 7.83, 3.17], [4.02, 8.13, 7.65], [9.52, 1.19, 8.69], [6.76, 7.69, 1.85], [5.49, 4.3, 8.47], [3.48, 0.92, 7.57], [7.03, 1.06, 6.02], [4.73, 1.27, 10.75], [9.42, 4.4, 5.01], [2.83, 9.72, 8.9], [2.12, 2.4, 4.17], [5.74, 3.36, 5.9], [10.78, 10.45, 3.46], [2.44, 10.76, 3.88], [1.44, 1.26, 1.78], [10.03, 4.75, 7.7], [8.89, 7.97, 0.61], [2.3, 9.69, 6.36], [6.29, 7.35, 4.57], [9.12, 7.0, 7.22], [9.86, 8.18, 9.19], [0.16, 7.53, 4.22], [10.36, 9.21, 6.03], [3.39, 5.96, 9.18], [3.18, 3.4, 6.68], [10.46, 2.22, 3.51], [4.82, 9.94, 5.91], [1.83, 1.28, 9.86], [8.16, 9.58, 4.6], [1.28, 4.19, 1.29], [3.51, 2.87, 1.67], [8.22, 10.15, 7.58], [2.92, 10.51, 0.46], [1.12, 7.07, 7.86], [7.79, 10.19, 10.45], [0.46, 10.54, 8.33], [5.58, 9.85, 0.55], [9.2, 3.32, 1.49], [7.27, 1.78, 0.44], [3.26, 3.27, 9.81], [8.53, 5.34, 0.35], [6.57, 8.06, 6.91], [7.48, 4.98, 6.82], [6.8, 1.38, 8.76], [7.84, 5.02, 2.91], [6.07, 4.23, 0.1], [0.55, 0.88, 5.66], [7.06, 7.7, 9.51], [3.92, 4.43, 3.82], [3.73, 8.88, 2.29], [5.49, 10.3, 8.72], [1.34, 8.37, 10.17], [10.32, 5.83, 2.2], [3.94, 5.43, 0.8], [5.76, 9.86, 3.43], [4.94, 5.77, 6.37]], "Si": [[4.03, 9.31, 0.78], [6.32, 2.1, 5.0], [0.53, 6.89, 2.79], [8.91, 4.31, 6.53], [5.91, 4.61, 6.95]], "Ti": [[6.38, 0.42, 10.46], [8.89, 3.52, 3.45], [10.62, 4.51, 0.62], [3.81, 9.58, 4.0], [8.4, 6.39, 1.92], [4.41, 4.71, 9.94], [7.2, 8.59, 0.09], [10.24, 2.91, 8.6], [3.66, 3.02, 4.91], [2.88, 7.74, 9.23], [7.93, 8.25, 7.94], [9.97, 8.99, 4.18], [10.63, 8.52, 0.14], [4.91, 7.53, 6.07], [1.41, 10.4, 10.01], [2.63, 2.51, 8.13]], "W": [[8.04, 0.97, 7.61], [4.15, 10.15, 7.58], [7.72, 3.56, 0.13], [0.7, 10.33, 6.59], [10.5, 6.63, 8.46], [0.94, 1.09, 3.48], [6.99, 8.59, 3.58]]}}, "density": {"method": "The volume that VASP's r²SCAN+rVV10 gave after the learned potential's quench.", "known_error": "It was 4% from the measured density (root mean square) in 45 oxide glasses and dense films.", "g_per_cm3": 4.38}, "thermal_conductivity": {"method": "Calculated by the harmonic theory of Allen and Feldman, in r²SCAN+rVV10 without spin, by our plane-wave PAW DFT code. That relaxed the cell's atoms again at its volume, to 0.003 eV/Å, and found its force constants by perturbation theory, at 500 eV and Γ. They were interpolated to 4×4×4 wavevectors, with the long-ranged forces of the Born charges. A mode's diffusivity sums its couplings to the others by the heat flux, and we gave that sum's delta function a Gaussian's standard deviation of 1.2 meV, which is four spacings of the lower half of the modes. The modes have Bose–Einstein statistics, and the structure is frozen at every temperature. Anharmonicity, the long free paths of sound waves, any electrons' heat and a film's interfaces are left out.", "known_error": "It usually reads low, and it failed its check on films. For about 55 bulk oxide glasses at room temperature, it gave a median 0.8 of the measured value, and 0.65 to 1.1 for eight in ten. About a quarter of those were measured as diffusivities, which we multiplied by our own heat capacities. For 19 oxide and nitride films the median was 0.8 too, but that range was 0.5 to 1.6, and it predicted the changes between one laboratory's films no better than assuming none. In–Zn and In–Ga–Zn oxides read 0.45 to 0.75, and no oxide of Hf or Zr could be checked. Other temperatures are nearly unchecked, and the cold values can be much lower still, as Si₃N₄'s was at 100 K.", "at_300_k_w_per_m_k": 0.773, "along_x_y_and_z_at_300_k_w_per_m_k": [0.808, 0.716, 0.796], "by_temperature_w_per_m_k": {"100 K": 0.377, "150 K": 0.524, "200 K": 0.631, "250 K": 0.712, "300 K": 0.773, "400 K": 0.856, "500 K": 0.905, "600 K": 0.937}}, "dielectric_response": {"method": "Perturbation theory in r²SCAN+rVV10 by our DFT code, on a shifted 2×2×2 mesh, with the ions' part from the harmonic modes at Γ. One soft mode can dominate that part in a cell.", "known_error": "These weren't themselves checked against measurements. In 356 oxide cells both constants were a median 2% above those of a method in VASP, whose static constant erred by about 25% against measured oxides. That one was 1.6 to 1.8 times too high for five of nine films with much La or Zr, and only 0.4 to 0.6 of the four highest measured constants, those of Nb₂O₅, SrTa₂O₆, LaLuO₃ and a bismuth borate.", "electronic_dielectric_constant": 4.24, "static_dielectric_constant": 17.5, "mean_born_charges_e": {"Nb": 6.2, "O": -2.28, "Si": 4.1, "Ti": 5.15, "W": 5.65}}, "run_times": ["r²SCAN+rVV10 relaxation, perturbation theory with a field and Allen–Feldman sums in our DFT code (98 atoms): 557 s on 16 vCPUs (AMD EPYC)."]}